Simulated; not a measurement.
{"formula": "Sr2CaPd7Pt2", "space_group": "R-3m", "property": "orbital make-up of the electronic states", "method": {"name": "r²SCAN, with Löwdin's projections of the states", "program": "our DFT code", "known_error": "In our tests on 61 crystals, our DFT code and VASP agreed within 0.05 eV on a centre and 1 point on a share nine times in ten, but another choice of orbitals often changes a share by 10 to 60% of itself, and typically moves a centre by 0.1 eV, or by 0.3 for an early metal's d and 0.7 for a metal's p."}, "notes": ["Our DFT code projects the states on free atoms' orbitals, made orthogonal by Löwdin's method, and our own script averages over energy, so counts and shares are approximate.", "A shell's centre is the mean energy of the middle 80% of its filled states, over all its element's atoms, and its marks are the means around their 10% and 90% points. Its count includes its share of the bonds, so a formally empty shell has one too.", "Energies are from the Fermi level, and states are counted down to −12 eV. A shell may have gaps between its marks, so its centre is a mean and needn't be a level. Weight in a distant band can pull a mark far out, and the centre too.", "Densities of states are of both spins, and are converged to about 5%, except beside narrow peaks and in dips. Those at the Fermi level are averaged over about 0.1 eV, so beside a steep edge they take in its tail.", "The rest of the states lies in shells that aren't named, such as most elements' outer s, or in no orbital, as between the atoms. Most metals' empty p shells aren't projected on, so their neighbours' counts and shares take in part of that weight.", "The empty d shells of Sr and Ca are projected on for the shares, and not for the counts.", "The d shells of Sr and Ca are wide enough to take in part of the neighbours' states, so their weight at the Fermi level can be too high.", "These states are calculated without spin–orbit coupling, which would split Pt 5d."], "caution": "The crystal's structure or ground state is in some doubt; see the notes after the results.", "structure": {"cell": {"a": 5.437, "c": 26.816}, "sites": [["Sr", "6c", 0, 0, 0.1389], ["Ca", "3a", 0, 0, 0], ["Pd", "3b", 0, 0, 0.5], ["Pd", "18h", 0.166, 0.834, 0.2516], ["Pt", "6c", 0, 0, 0.3327]], "relaxed_in": "r²SCAN", "starting_structure": "a calculated one from the Open Quantum Materials Database"}, "values": {"filled_shells": {"Pd 4d": {"electrons_per_atom": 9.4, "centre_eV": -2.65, "lower_mark_eV": -4.3, "upper_mark_eV": -1.0}, "Pt 5d": {"electrons_per_atom": 9.2, "centre_eV": -2.54, "lower_mark_eV": -4.5, "upper_mark_eV": -0.7}}, "states_at_the_fermi_level_per_eV_per_atom": 0.81, "mean_states_per_eV_per_atom_in_ranges_from_the_fermi_level": {"−1.5 to 0 eV": 1.18, "−0.3 to 0 eV": 0.7, "0 to 0.3 eV": 0.65, "0 to 1.5 eV": 0.36}, "shares_at_the_fermi_level_percent": {"Pd 4d": 61, "Pt 5d": 24, "Sr 4d": 3, "Ca 3d": 1, "the rest": 10}, "states_at_the_fermi_level_per_eV_per_atom_of_its_element": {"Sr 4d": 0.15, "Ca 3d": 0.12, "Pd 4d": 0.84, "Pt 5d": 1.18}}, "ground_state": {"method": "r²SCAN", "program": "our DFT code", "energy_above_hull_meV_per_atom": 95, "magnetic_order": "ferromagnetic", "kind_of_order_is_decided_in_this_method": false}, "notes_on_the_results": {"notes": ["Within 1.5 eV of the Fermi level the density of states, per eV and atom and averaged over about 0.1 eV, is highest (1.89) at the lower end of that range. Within 1.5 eV of the Fermi level it is lowest (0.21) at +0.45 eV.", "The remaining notes are on the crystal's structure and ground state.", "The magnetic order is undecided, since the lowest states are too close to rank with confidence. DFT often gives a metal weak moments that the real one lacks, so this one's may not be real.", "The moments vanish in a run with spin–orbit coupling, so the magnetic order that is given may exist only without it."]}, "run_times": {"this_property": ["Our DFT code, r²SCAN single point with density of states, 2 runs (12 atoms, 8×8×8 k-mesh, 14×14×14 k-mesh for the density of states, spin-polarised): 3.2 to 3.5 min each on 16 vCPUs (Intel Xeon).", "Of these, the runs added for the analysis of the shells (methods run: r²SCAN) used 56 vCPU-minutes.", "Of these, the runs added for the analysis of the Fermi level (methods run: r²SCAN) used 51 vCPU-minutes.", "A calculation may also rest on runs that weren't added for it."]}}